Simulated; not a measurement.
{"formula": "BaZn2Si2O7", "space_group": "Cmcm", "property": "point defect", "of": {"defect": "Ba vacancy"}, "method": {"name": "HSE06 supercell at one k-point, with the atoms held where r²SCAN left them after a search in PBEsol, and corrected for its size", "program": "VASP 6.6.1, with our DFT code for the band gap and the permittivities, and pydefect 0.10.1 for the correction", "known_error": "This sort of defect wasn't checked systematically, but donors' levels deeper than 0.1 eV were 0.3 eV from measured ones on average, and anion vacancies' 0.5 eV; it binds localised holes less deeply than our study in r²SCAN, by up to 2 eV in the widest gaps."}, "notes": ["Charges from +2 to −2 were calculated, in a supercell of 72 atoms whose images lie 10.1 Å apart. There, at one mean-value k-point, away from Γ, VASP relaxed 21 defect structures with PBEsol, and then, with r²SCAN, the best at each charge that the defect held. A relaxation stops, often at its first step in the second functional, once it is predicted to gain under 4 meV more in the first or 8 meV in the second, and that gain is counted. One that runs out of steps may have up to 50 meV left. The size correction (after Kumagai and Oba) uses a static permittivity of 8.1 to 10.4 by axis.", "At a charge of 0 or above, the vacancy's holes can bond the anions around it in many ways. So further starting structures brought those anions together, or moved one towards the empty site. The most promising new structures, if any, were also relaxed in r²SCAN, and count where it finds them clearly lower. A still lower one isn't ruled out.", "Only the nearest neighbours are listed, so longer bonds may be left out.", "The remaining notes are on the crystal's structure and ground state.", "The gap in r²SCAN is typically 20 to 30% too narrow, by our tests."], "caution": "Some of these results are doubtful; see the notes after them.", "structure": {"cell": {"a": 12.96, "b": 7.838, "c": 6.625}, "sites": [["Ba", "4c", 0, 0.2335, 0.25], ["Zn", "8e", 0.2747, 0, 0], ["Si", "8g", 0.1187, 0.7962, 0.25], ["O", "4c", 0, 0.881, 0.25], ["O", "8g", 0.1929, 0.9663, 0.25], ["O", "16h", 0.1317, 0.3104, 0.5445]], "relaxed_in": "r²SCAN", "starting_structure": "a calculated one from the Materials Project"}, "values": {"host_band_gap_eV": 5.27, "stable_charges": [0, -1, -2], "transition_levels": [{"charges": "0/-1", "above_valence_band_eV": 1.0, "below_conduction_band_eV": 4.26}, {"charges": "-1/-2", "above_valence_band_eV": 1.13, "below_conduction_band_eV": 4.14}]}, "ground_state": {"method": "r²SCAN", "program": "our DFT code", "energy_above_hull_meV_per_atom": 0, "magnetic_order": "none"}, "notes_on_the_results": {"notes": ["VASP then ran HSE06 on three of the defect's structures and on the perfect cell, with the atoms held. Those are the states that were stable in r²SCAN or might become so, and the hybrid hasn't tested any other charge. The valence-band top is the perfect cell's highest level, moved by r²SCAN's step from its k-point to the true top, and the gap of 5.3 eV is HSE06's by our DFT code.", "As the Fermi level rises through the gap, the defect's charge goes from 0 to −1, then −2. (0/−1) lies 1.00 eV above the valence-band top and 4.26 eV below the conduction-band bottom. (−1/−2) lies 1.13 eV above the valence-band top and 4.14 eV below the conduction-band bottom. No positive state was found to be stable in the gap.", "Counting from the valence-band top, the study from r²SCAN's energies, in the same gap, has (0/−1) not settled; (−1/−2) at 1.89 eV. That study's energy at a charge of −1 isn't plain r²SCAN's, whose self-interaction tends to spread a carrier. The trapped hole's energy is taken from its orbital, as calculated in the same structure without that carrier.", "At a charge of −2, its 5 nearest O (at first 2.66 to 2.76 Å away) move about 0.05 Å outwards. At a charge of −1, with one unpaired electron and 92% of the atoms' spin on two O, its 5 nearest O (at first 2.66 to 2.76 Å away) move about 0.1 Å outwards. At a charge of 0, one O atom nearby moves 1.0 Å, and then has 1 O at 1.52 Å and 1 Si at 1.69 Å, while 2 other O atoms move 0.8 to 1.0 Å.", "At a charge of 0, HSE06 leaves a force of 1.2 eV/Å, net of any in the perfect cell, on an atom, so that state might gain up to some tenths of an eV by relaxing. With self-interaction taken out, the study in r²SCAN traps a hole 1.89 eV from the valence-band top, at a charge of −1. Methods can differ by half an eV or more on such a carrier, even on one structure.", "The charge −1 is stable by only 0.06 eV, which is within this method's error, so it may not be stable at all. HSE06 often makes so wide a gap too narrow, by a few tenths of an eV or, in the widest, by over 2 eV, so levels may lie further from one edge or both than is given, and one just inside the true gap may be missed.", "The remaining notes are on the crystal's structure and ground state.", "The crystal's relaxation began in space group Cmc2_1 with 24 atoms in the primitive cell, and ended within 0.03 Å of the higher symmetry of space group Cmcm."]}, "run_times": {"this_property": ["Our DFT code, r²SCAN single point (24 atoms, 36 k-points): 12 s on 4 vCPUs (AMD EPYC).", "Our DFT code, HSE06 single point with band energies (24 atoms, 3×3×3 k-mesh, bands at 1 k-point): 62 s on 16 vCPUs (AMD EPYC).", "Our DFT code, r²SCAN single point with band energies (24 atoms, 64 k-points, bands at 4 k-points): 19 s on 4 vCPUs (AMD EPYC).", "Our DFT code, r²SCAN DFPT Γ-point phonons, permittivity and Born charges with their ground state (24 atoms, 36 k-points, further k-points of its own for the field's response): 44 s on 16 vCPUs (AMD EPYC).", "pydefect, finite-size charge corrections, 33 runs: 2 to 5 s each on 4 vCPUs (AMD EPYC), summing to 92 s.", "Its runs, timed or not, include those on the perfect crystal, and the semilocal search for the defect's structures."]}}